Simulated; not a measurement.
{"formula": "Zr2Nb3W", "space_group": "R-3m", "property": "electric field gradients and quadrupole couplings", "method": {"name": "r²SCAN", "program": "dft", "known_error": "In our tests on 74 crystals, 83 quadrupole couplings of various elements lay typically 10% from the measured ones, and within 25% four times in five, though small ones can be far off."}, "notes": ["The gradients are for atoms at rest. Vzz is the tensor's principal value of largest size. A coupling is the size of eQVzz/h, for the isotope's tabulated quadrupole moment Q (Stone, IAEA, INDC(NDS)-0833, 2021).", "Spin–orbit coupling is left out, which can move the gradients at and beside W. In our tests it moved some heavy elements' by next to nothing, and Bi's in Bi₂Se₃ by over half.", "We haven't compared a gradient at W with measurement, so the known error doesn't cover it."], "caution": "Some of these results are doubtful; see the notes after them.", "structure": {"cell": {"a": 5.547, "c": 13.311}, "sites": [["Zr", "6c", 0, 0, 0.3743], ["Nb", "9d", 0.5, 0, 0.5], ["W", "3a", 0, 0, 0]], "relaxed_in": "r²SCAN", "starting_structure": "a guess, made by putting other elements into another crystal's structure, and relaxing or resizing it with learned potentials"}, "values": {"sites": {"Zr": {"Vzz_1e21_V_per_m2": 2.13, "asymmetry": 0.0, "isotope": "91Zr", "quadrupole_coupling_size_MHz": 9.06, "highest_NQR_line_MHz": 2.72}, "Nb": {"Vzz_1e21_V_per_m2": 4.31, "asymmetry": 0.77, "Vzz_axis": "at 63° to its shortest bond (to W)", "isotope": "93Nb", "quadrupole_coupling_size_MHz": 33.3, "highest_NQR_line_MHz": 5.28}, "W": {"Vzz_1e21_V_per_m2": 15.6, "asymmetry": 0.0}}}, "ground_state": {"method": "r²SCAN", "program": "dft", "energy_above_hull_meV_per_atom": 54, "magnetic_order": "none"}, "notes_on_the_results": {"notes": ["By Löwdin's projections, Nb's d orbitals hold 4.46 electrons, and dxy + dx²−y² − (dxz + dyz)/2 − dz² is −0.08, with z along the axis of Vzz. These counts move charge from anions to cations, so they compare only between sites with like neighbours, and to about 0.03 electron. A positive imbalance makes Vzz more positive, but uneven p orbitals, which aren't counted, often outweigh it.", "At Zr and W, a coarser mesh of k-points may change the gradient by up to a quarter, or by 0.04 × 10²¹ V/m² where it is small."]}, "run_times": {"this_property": ["r²SCAN single point with electric field gradients (6 atoms, 15×15×15 k-mesh): 12 s on 16 vCPUs (AMD EPYC).", "r²SCAN single point with electric field gradients (6 atoms, 12×12×12 k-mesh): 22 s on 4 vCPUs (AMD EPYC).", "r²SCAN single point (6 atoms, 9×9×9 k-mesh): 15 s on 4 vCPUs (AMD EPYC).", "Together these used 5.7 vCPU-minutes."]}}